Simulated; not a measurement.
{"material": "amorphous Si₇₃H₂₇ at 1.914 g/cm³", "family": "covalent amorphous films", "design": {"base": "Si", "second": "H", "second_percent": 27, "third": null, "third_percent": 0, "fourth": null, "fourth_percent": 0, "packing": 87}, "nominal_atomic_percent": {"H": 27.0, "Si": 73.0}, "method": "One cell of this glass, which learned potentials quenched from the melt and DFT then relaxed. One cell's values scatter about the glass's. Springs hindered gas molecules from forming while it was hot, and where there is Si they also hinder any O from bonding to C or H. The density is an input. So fast a quench leaves far more dangling bonds than a real film has, and the composition may really crystallise or unmix. VASP then calculated the cells in r²SCAN+rVV10 at one k-point, without spin. A cell counts as relaxed if no force is over 0.15 eV/Å. A learned potential proposes how the ions follow a strain or a field, and directions in which it slides are pinned. That can leave one cell's modulus a fifth too high. The moduli are Voigt's averages, an upper bound. Neighbours are counted within 0.4 Å of the sum of their covalent radii but not across four-membered rings, and their means are over the atoms other than hydrogen. The mean bond length averages each kind of bond's median, and leaves out bonds to hydrogen. The formation energy is from the elements' crystals and molecules, whose runs had their own cutoff and k-meshes, with no correction. The electrons' responses are plain r²SCAN's. The spectrum is of independent electrons on a finer mesh, with the empty bands raised by HSE06's shift. The index is at 633 nm, from ε∞ in a finite field, with that spectrum's dispersion. A defect's absorption can pull a cell's index below √ε∞.", "check_against_measurements": {"summary": "Against measurements on deposited films, at their measured densities, this method's mean error, and its root-mean-square error in a change, were: Young's modulus 15% high and 31% (9 cases, and 4 with no value); index 31% high and 76% (10 cases, and 7 with no value); dielectric constant κ 4% low and 23% (13 cases, and 1 with no value). Over amorphous materials of all sorts, they were 1% high and 2% for 50 bond lengths, and 1% high and 13% for 53 coordination numbers. The index did no better than predicting no change. No formation energy or thermal conductivity was compared.", "properties": {"Young's modulus": {"bar": "missed, with an error in a change of 31%, against a bar of 22% and 143% for predicting no change", "least_change_taken_as_resolved": "37%"}, "dielectric constant κ": {"bar": "missed, with an error in a change of 23%, against a bar of 15% and 40% for predicting no change", "least_change_taken_as_resolved": "27%"}, "mean bond length": {"bar": "missed, with an error in a change of 2.7% among films, against a bar of 2% and 22% for predicting no change", "least_change_taken_as_resolved": "4%"}, "mean coordination number": {"bar": "missed, with an error in a change of 13% (15% among films), against a bar of 10% and 69% for predicting no change", "least_change_taken_as_resolved": "17%"}}, "failed": {"refractive index": "an error in a change of 76%, against a bar of 3.5% and 18% for predicting no change"}}, "caution": "Some of these results are doubtful; see the notes after them.", "atoms_in_the_cell": {"H": 34, "Si": 92}, "density_g_per_cm3": 1.914, "youngs_modulus_gpa": 59.684, "mean_coordination": 4.011, "mean_bond_length_angstrom": 2.352, "formation_energy_ev_per_atom": 0.21, "pressure_gpa": 0.506, "bulk_modulus_gpa": 38.193, "shear_modulus_gpa": 24.075, "hse06_gap_between_levels_at_gamma_ev": 0.806, "failures": ["It gave no response to a field. Its ε∞ was very uneven or far too large, as a level in the gap can make it, and is left out."], "structure_from_the_learned_potential": {"cubic_cell_side_angstrom": 13.145, "positions_angstrom": {"H": [[10.097, 4.609, 2.282], [7.568, 6.35, 10.415], [8.857, 5.046, 6.084], [11.594, 8.059, 9.72], [2.626, 2.721, 11.06], [10.801, 2.581, 3.259], [8.212, 5.129, 8.391], [9.347, 8.68, 6.292], [12.43, 2.594, 8.643], [0.297, 5.923, 7.922], [3.086, 4.428, 9.129], [11.192, 6.43, 5.859], [3.363, 12.18, 7.88], [0.028, 1.74, 5.023], [2.303, 0.966, 8.884], [8.187, 1.223, 9.089], [7.962, 2.027, 11.371], [5.969, 0.118, 9.169], [8.96, 2.779, 5.928], [2.755, 4.217, 4.012], [0.858, 5.146, 3.848], [1.142, 4.489, 11.24], [12.144, 3.229, 1.462], [11.369, 6.242, 10.35], [11.031, 0.311, 5.726], [10.724, 4.639, 4.363], [3.817, 5.18, 6.394], [6.54, 3.284, 9.53], [4.894, 5.29, 4.281], [7.711, 5.139, 4.235], [5.833, 2.915, 6.193], [11.717, 5.094, 1.28], [12.095, 0.396, 7.47], [5.729, 0.888, 11.516]], "Si": [[11.522, 10.782, 8.578], [7.219, 10.354, 4.444], [3.28, 12.919, 1.694], [6.367, 9.406, 6.393], [7.728, 8.645, 3.027], [8.055, 11.889, 11.103], [0.04, 0.43, 0.469], [2.05, 11.81, 10.964], [12.725, 1.992, 9.979], [0.991, 10.666, 2.805], [0.751, 0.584, 4.411], [11.12, 6.066, 4.417], [8.593, 2.117, 1.149], [8.405, 8.933, 9.224], [9.4, 4.601, 12.306], [8.448, 1.61, 5.152], [4.533, 6.099, 5.464], [6.104, 1.965, 5.072], [0.725, 7.11, 1.433], [1.13, 0.26, 9.487], [4.703, 10.051, 12.336], [4.521, 0.191, 5.043], [6.317, 7.013, 6.628], [5.044, 6.995, 8.59], [10.787, 1.042, 10.857], [3.277, 3.262, 3.002], [5.198, 7.913, 11.807], [3.339, 7.972, 4.728], [3.363, 10.894, 2.782], [9.454, 11.768, 7.908], [3.704, 8.999, 8.743], [0.619, 7.383, 7.833], [9.877, 7.719, 3.344], [2.867, 1.074, 3.604], [6.189, 7.061, 2.258], [4.039, 9.625, 6.407], [5.367, 2.149, 12.233], [7.073, 5.017, 2.893], [9.123, 0.16, 9.56], [11.452, 5.368, 11.546], [1.822, 8.127, 9.894], [5.618, 3.168, 3.044], [13.051, 3.694, 11.512], [2.275, 3.674, 0.931], [0.896, 9.363, 0.733], [6.785, 7.037, 0.015], [7.37, 10.645, 8.094], [8.351, 5.937, 7.15], [0.084, 2.795, 0.545], [8.137, 12.679, 0.135], [8.869, 4.447, 1.473], [9.449, 11.255, 4.354], [10.537, 12.637, 2.824], [6.644, 7.689, 10.031], [11.532, 12.519, 12.266], [11.571, 9.801, 1.507], [8.214, 10.081, 1.201], [0.988, 11.891, 5.86], [2.201, 0.09, 12.834], [2.649, 6.036, 0.647], [0.143, 9.897, 4.827], [7.349, 5.363, 11.662], [12.887, 12.685, 2.627], [9.395, 9.843, 11.103], [6.149, 11.873, 9.678], [3.866, 7.497, 2.236], [0.745, 9.8, 11.401], [5.443, 11.705, 3.678], [10.147, 11.606, 0.825], [13.003, 12.416, 7.808], [3.151, 6.722, 11.462], [6.341, 11.147, 0.373], [1.119, 7.849, 5.446], [10.437, 7.807, 1.062], [6.309, 1.87, 1.233], [3.072, 2.22, 12.393], [0.202, 6.48, 3.74], [5.581, 12.853, 1.671], [11.992, 6.278, 0.434], [9.686, 1.608, 3.122], [8.682, 8.431, 12.835], [3.292, 11.842, 6.427], [11.727, 8.435, 8.283], [4.103, 10.857, 10.231], [9.664, 12.899, 5.933], [9.604, 7.859, 7.516], [5.84, 3.882, 10.707], [11.688, 10.586, 10.922], [11.107, 9.665, 3.882], [4.085, 5.235, 9.89], [3.346, 9.442, 1.005], [9.261, 2.309, 12.051]]}}, "structure_relaxed_by_dft": {"cubic_cell_side_angstrom": 13.145, "positions_angstrom": {"H": [[10.135, 4.705, 2.308], [7.626, 6.353, 10.368], [8.849, 5.029, 6.1], [11.547, 8.066, 9.732], [2.619, 2.746, 11.053], [10.826, 2.586, 3.419], [8.191, 5.195, 8.408], [9.335, 8.736, 6.262], [12.478, 2.636, 8.623], [0.264, 5.886, 7.942], [3.088, 4.43, 9.037], [11.214, 6.433, 5.882], [3.43, 12.194, 7.87], [0.07, 1.743, 5.047], [2.289, 0.949, 8.857], [8.143, 1.188, 9.204], [7.993, 2.003, 11.464], [5.956, 0.109, 9.22], [8.93, 2.735, 5.978], [2.766, 4.224, 4.015], [0.845, 5.118, 3.806], [1.152, 4.498, 11.285], [12.131, 3.202, 1.484], [11.385, 6.193, 10.315], [11.011, 0.361, 5.762], [10.705, 4.625, 4.404], [3.809, 5.191, 6.368], [6.569, 3.273, 9.486], [4.903, 5.287, 4.243], [7.727, 5.178, 4.275], [5.833, 2.94, 6.174], [11.756, 5.065, 1.235], [12.051, 0.412, 7.495], [5.789, 0.942, 11.516]], "Si": [[11.496, 10.789, 8.584], [7.237, 10.411, 4.423], [3.384, 12.933, 1.663], [6.363, 9.435, 6.356], [7.751, 8.677, 3.033], [7.977, 11.815, 11.209], [0.086, 0.405, 0.491], [2.026, 11.788, 10.953], [12.732, 2.009, 9.958], [1.069, 10.66, 2.849], [0.762, 0.578, 4.414], [11.108, 6.056, 4.438], [8.666, 2.17, 1.216], [8.406, 8.932, 9.221], [9.401, 4.612, 12.322], [8.426, 1.58, 5.169], [4.538, 6.096, 5.429], [6.092, 1.971, 5.057], [0.719, 7.142, 1.43], [1.119, 0.263, 9.495], [4.646, 10.016, 12.225], [4.536, 0.181, 5.006], [6.319, 7.039, 6.573], [5.053, 7.009, 8.552], [10.802, 1.071, 10.856], [3.294, 3.267, 3.002], [5.161, 7.882, 11.78], [3.315, 7.958, 4.701], [3.43, 10.891, 2.723], [9.42, 11.786, 7.96], [3.665, 8.985, 8.674], [0.584, 7.346, 7.827], [9.884, 7.717, 3.369], [2.879, 1.06, 3.566], [6.218, 7.078, 2.254], [4.028, 9.627, 6.34], [5.399, 2.21, 12.21], [7.108, 5.045, 2.921], [9.065, 0.119, 9.696], [11.465, 5.37, 11.548], [1.788, 8.134, 9.863], [5.635, 3.196, 3.033], [13.061, 3.683, 11.529], [2.272, 3.663, 0.934], [0.855, 9.411, 0.802], [6.765, 7.043, 13.14], [7.34, 10.636, 8.102], [8.344, 5.961, 7.137], [0.079, 2.772, 0.569], [7.988, 12.423, 0.339], [8.911, 4.482, 1.508], [9.494, 11.234, 4.378], [10.528, 12.639, 2.816], [6.641, 7.68, 10.024], [11.562, 12.565, 12.272], [11.554, 9.814, 1.388], [8.156, 10.046, 1.149], [0.98, 11.885, 5.883], [2.249, 0.081, 12.822], [2.64, 6.032, 0.651], [0.149, 9.898, 4.846], [7.349, 5.385, 11.629], [12.891, 12.642, 2.649], [9.385, 9.836, 11.114], [6.13, 11.851, 9.7], [3.907, 7.523, 2.197], [0.708, 9.779, 11.413], [5.498, 11.755, 3.573], [10.195, 11.653, 0.787], [12.973, 12.434, 7.823], [3.135, 6.693, 11.421], [6.046, 10.828, 0.666], [1.096, 7.828, 5.438], [10.404, 7.799, 1.084], [6.371, 1.965, 1.195], [3.091, 2.229, 12.374], [0.182, 6.457, 3.72], [5.715, 12.92, 1.571], [11.987, 6.294, 0.439], [9.718, 1.615, 3.186], [8.677, 8.384, 12.81], [3.299, 11.854, 6.415], [11.708, 8.442, 8.291], [4.059, 10.846, 10.137], [9.665, 12.886, 5.958], [9.594, 7.892, 7.476], [5.855, 3.906, 10.639], [11.668, 10.628, 10.932], [11.152, 9.674, 3.797], [4.076, 5.229, 9.823], [3.321, 9.442, 0.932], [9.306, 2.303, 12.121]]}}, "notes_on_the_results": {"known_limit": "A later test found that the cells of amorphous Si₇₃H₂₇ at 1.914 g/cm³ (a packing of 87) have partly unmixed. On average, Si is 92% of the atoms in a cell's richer half and 55% in the other, where a random mix would give about 79% and 67%. The means over the cells may therefore depend on their size, and needn't be a uniform film's. "}, "run_times": ["melt and quenches on learned NEPs in LAMMPS, and an anneal on PET-MAD-S 1.6, 6 runs (125 to 126 atoms): 5,116 to 5,196 s each on 4 vCPUs (AMD EPYC).", "r²SCAN+rVV10 relaxation in VASP, 6 runs (125 to 126 atoms): 371 to 806 s each on 16 vCPUs (AMD EPYC, Intel Xeon).", "r²SCAN response to a field in VASP, 4 runs (125 to 126 atoms): 660 to 1,163 s each on 16 vCPUs (AMD EPYC, Intel Xeon).", "r²SCAN+rVV10 force constants in VASP, 4 runs (125 to 126 atoms): 527 to 681 s each on 16 vCPUs (AMD EPYC).", "r²SCAN+rVV10 elastic constants in VASP, 6 runs (125 to 126 atoms): 530 to 1,043 s each on 16 vCPUs (AMD EPYC, Intel Xeon).", "HSE06 levels in VASP, 4 runs (125 to 126 atoms): 103 to 147 s each on 16 vCPUs (AMD EPYC, Intel Xeon).", "r²SCAN optical spectrum in VASP, 4 runs (125 to 126 atoms): 356 to 466 s each on 16 vCPUs (AMD EPYC).", "r²SCAN response to a field in VASP (again, by damped steps, as the Born charges had missed their sum rule) (126 atoms): 2,106 s on 16 vCPUs (AMD EPYC)."]}